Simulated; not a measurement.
{"formula": "Mn6BP", "space_group": "C2", "property": "plasma frequency and Fermi velocity", "method": {"name": "r²SCAN", "program": "The DFT code and BoltzTraP2 26.3.1", "known_error": "In our tests on 28 metals, its plasma frequencies missed the measured ones by 13% in the median and were mostly too high, most of all in the magnets Fe and FeSn, at 1.7 and 2.6 times the measured."}, "notes": ["BoltzTraP2 interpolated the bands from 3165 irreducible k-points. The sums over the Fermi surface are at 300 K, without spin–orbit coupling. The plasma frequency is Drude's, unscreened. All electrons are taken to have one mean free path λ, which isn't calculated. Correlations that make electrons heavier are left out.", "These are the figures of the magnetic order that is given, and can change much with that order.", "The remaining notes are on the crystal's structure and ground state.", "r²SCAN can give a metal moments that are too large, or that the real one lacks, and can choose the wrong order.", "r²SCAN's large moments on Mn made several metals' volumes over 5% too large in our tests."], "values": {"plasma_frequency_eV": 0.95, "rms_fermi_velocity_1e5_m_per_s": 0.84, "resistivity_times_mean_free_path_1e-16_ohm_m2": 51.0, "lowest_plasma_frequency_eV": 0.79, "highest_plasma_frequency_eV": 1.04, "resistivity_times_mean_free_path_along_best_axis_1e-16_ohm_m2": 43.2, "resistivity_times_mean_free_path_along_worst_axis_1e-16_ohm_m2": 65.4}, "structure": {"cell": {"a": 12.853, "b": 4.452, "c": 8.982, "beta": 133.79}, "sites": [["Mn", "4c", 0.0326, 0, 0.3899], ["Mn", "4c", 0.0749, 0.239, 0.9557], ["Mn", "4c", 0.104, 0.7586, 0.1921], ["Mn", "4c", 0.1316, 0.4891, 0.657], ["Mn", "4c", 0.163, 0.7383, 0.9453], ["Mn", "4c", 0.2126, 0.2596, 0.3886], ["B", "4c", 0.047, 0.5127, 0.3452], ["P", "4c", 0.2039, 0.99, 0.7524]], "relaxed_in": "r²SCAN", "starting_structure": "a calculated one from the Materials Project"}, "ground_state": {"method": "r²SCAN", "program": "dft", "energy_above_hull_meV_per_atom": 69, "magnetic_order": "antiferromagnetic"}, "notes_on_the_results": {"notes": ["The plasma frequency is 1.04 eV along b, 0.99 at 8° from the normal to the bc plane and 0.79 at 8° from c, with a root mean square of 0.95. On their own k-mesh, these sums have 0.56 states per eV and atom at the Fermi level.", "The resistivity times λ is 43.2 × 10⁻¹⁶ Ω m² along b, 49.0 at 12° from the normal to the bc plane and 65.4 at 12° from c, with a harmonic mean of 51.0."]}, "run_times": {"this_property": ["r²SCAN single point with band energies, 29 runs (32 atoms, 270 k-points, spin-polarised): from 2.3 min (bands at 59 k-points) to 7.1 min (bands at 225 k-points) on 16 vCPUs, summing to 2.2 h.", "BoltzTraP2, band interpolation and Boltzmann transport, 4 runs (32 atoms, 26 bands): from 4 s (59 irreducible k-points) to 9 s (1,122 irreducible k-points) on 4 vCPUs (AMD EPYC), summing to 22 s.", "BoltzTraP2, band interpolation and Boltzmann transport (32 atoms, 26 bands, 3,165 irreducible k-points): 35 s on 32 vCPUs (AMD EPYC).", "Together these used 35 vCPU-hours."]}}